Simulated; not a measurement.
{"formula": "GaAl3O6", "space_group": "P-1", "property": "electronic permittivity and Born charges", "method": {"name": "HSE06 perturbation theory, with the ions held, on the structure from r²SCAN", "program": "dft", "known_error": "In our tests of HSE06 on 19 crystals without moments, the electronic permittivity was typically 2% from the measured one, and at worst 35% too low."}, "notes": ["Those differ slightly, which adds to the error of any difference between the runs, and can by itself fail a check.", "The indices and the reflectance, at normal incidence, hold well below the gap and above the vibrations, and the polarisability is by Clausius and Mossotti's relation. A single permittivity is a mean over directions, and the single index and the reflectance follow from the mean electronic permittivity. The principal indices are listed lowest first, and the birefringence is their spread.", "Tensors have x along a and y in the plane of a and b, and a Born tensor is that of the atom at its site's listed position, with a row for each direction of the field. An element's sites are numbered in the structure's order.", "The structure's stability wasn't tested in HSE06.", "The remaining notes are on the crystal's structure and ground state.", "The gap in r²SCAN is typically 20 to 30% too narrow, by our tests."], "caution": "Some of these results are doubtful; see the notes after them.", "structure": {"cell": {"a": 5.67, "b": 5.864, "c": 6.13, "alpha": 76.17, "beta": 76.28, "gamma": 89.99}, "sites": [["Ga", "2i", 0.2041, 0.2051, 0.181], ["Al", "2i", 0.2035, 0.7043, 0.1822], ["Al", "2i", 0.3173, 0.0799, 0.6822], ["Al", "2i", 0.3179, 0.579, 0.6813], ["O", "2i", 0.1093, 0.3299, 0.6803], ["O", "2i", 0.1165, 0.8329, 0.6678], ["O", "2i", 0.2577, 0.5078, 0.003], ["O", "2i", 0.2586, 0.9907, 0.0034], ["O", "2i", 0.433, 0.6613, 0.3453], ["O", "2i", 0.4389, 0.1643, 0.3518]], "relaxed_in": "r²SCAN", "starting_structure": "an ordered model of a disordered alloy, made by putting other elements into a structure from the Materials Project or the Crystallography Open Database and relaxing it with the learned potential PET-OMat"}, "values": {"electronic_permittivity": 3.09, "refractive_index": 1.76, "principal_refractive_indices": [1.746, 1.762, 1.765], "birefringence": 0.019, "reflectance_below_the_gap": 0.076, "electronic_polarisability_Å3_per_formula_unit": 9.41, "electronic_permittivity_tensor": [[3.12, 0, 0], [0, 3.11, 0], [0, 0, 3.05]], "born_charges_e": [{"site": "Ga", "mean": 2.82, "tensor": [[2.98, 0.01, 0.06], [0, 2.8, -0.01], [0.09, -0.01, 2.69]]}, {"site": "Al1", "mean": 2.76, "tensor": [[2.86, -0.01, 0.06], [0, 2.84, 0.01], [0.1, 0.01, 2.58]]}, {"site": "Al2", "mean": 3.05, "tensor": [[2.89, 0.02, -0.06], [0.01, 3.14, 0.08], [-0.17, -0.12, 3.13]]}, {"site": "Al3", "mean": 3.03, "tensor": [[2.9, -0.02, -0.11], [-0.01, 3.14, -0.08], [-0.15, 0.13, 3.06]]}, {"site": "O1", "mean": -1.91, "tensor": [[-2.17, 0, 0.19], [0, -1.98, 0], [0.17, -0.01, -1.59]]}, {"site": "O2", "mean": -1.94, "tensor": [[-2.25, 0, 0.19], [0, -1.97, 0], [0.23, 0.01, -1.61]]}, {"site": "O3", "mean": -1.89, "tensor": [[-1.42, -0.01, -0.02], [0, -2.1, 0.05], [-0.02, 0.03, -2.14]]}, {"site": "O4", "mean": -1.89, "tensor": [[-1.42, 0.01, -0.01], [0, -2.1, -0.05], [-0.02, -0.02, -2.14]]}, {"site": "O5", "mean": -2.0, "tensor": [[-2.13, 0, -0.13], [0.01, -1.89, -0.01], [-0.09, -0.03, -1.97]]}, {"site": "O6", "mean": -2.05, "tensor": [[-2.25, 0, -0.17], [-0.01, -1.88, 0.01], [-0.14, 0.03, -2.01]]}]}, "ground_state": {"method": "r²SCAN", "program": "dft", "energy_above_hull_meV_per_atom": 12, "magnetic_order": "none"}, "notes_on_the_results": {"notes": ["The field's k-mesh was a little too coarse. So HSE06's response is corrected by two thirds of the change that r²SCAN shows from that mesh to a converged one, since HSE06's electronic permittivity changed by about that share in our tests. Uncorrected, the mean electronic permittivity is 3.08."]}, "run_times": {"this_property": ["HSE06 single point (20 atoms, 18 k-points): 11 s on 16 vCPUs (AMD EPYC).", "HSE06 DFPT permittivity and Born charges with their ground state (20 atoms, 18 k-points): 4.5 min on 16 vCPUs (AMD EPYC).", "r²SCAN DFPT permittivity and Born charges with their ground state (20 atoms, 18 k-points): 37 s on 16 vCPUs (AMD EPYC).", "r²SCAN DFPT permittivity and Born charges with their ground state (20 atoms, 48 k-points, 48-point k-mesh for the density and further k-points of its own for the field's response): 11 s on 16 vCPUs (AMD EPYC).", "Together these used 88 vCPU-minutes."]}}